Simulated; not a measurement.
{"formula": "HfZrRuIr", "space_group": "F-43m", "property": "optical response and colour of a metal", "method": {"name": "r²SCAN", "program": "dft", "known_error": "In our tests on 21 metals, its reflectance near 633 nm missed the measured one by 4 percentage points in the median, but by 19 to 28 in copper, TiN and AuAl₂, and in an earlier test by 38 in VN."}, "notes": ["The spectrum is that of independent particles, without local fields or spin–orbit coupling. The free electrons' damping isn't calculated, but taken as 0.1 eV. The transitions between bands are smeared by 0.1 eV, and their lifetimes, which would smooth peaks and dips, are left out.", "A reflectance is a flat surface's at normal incidence, and the colour is that of its mirror reflection in daylight. They and ε are means over polarisations. The film is free-standing and has that mean ε, and the sunlight is AM1.5G. The sphere is far smaller than the wavelength, and a value for a range is a mean over photon energy. The dip is the lowest clear local minimum from 390 to 750 nm, and its place is only rough.", "These are the figures of the magnetic order that is given, and can change much with that order. The plasma energy and colour can be far off if the moments are false.", "The lowest plasmon is taken as the first energy at which ε₁ rises through zero with an ε₂ under 2, or under 5 if that zero is sharp. The strongest peak of energy loss can lie far higher. Over 8 eV ε₁ often grazes zero, so the plasmon can be many eV wide, and another zero could have counted. Its energy hasn't been tested against measurement.", "The remaining notes are on the crystal's structure and ground state.", "The magnetic orders were compared without spin–orbit coupling, which is strong on Ru, and can change which is lowest.", "r²SCAN can give a metal moments that are too large, or that the real one lacks, and can choose the wrong order."], "structure": {"cell": {"a": 6.528}, "sites": [["Hf", "4a", 0, 0, 0], ["Zr", "4b", 0.5, 0.5, 0.5], ["Ru", "4c", 0.25, 0.25, 0.25], ["Ir", "4d", 0.75, 0.75, 0.75]], "relaxed_in": "r²SCAN", "starting_structure": "a calculated one from the Alexandria database"}, "values": {"unscreened_plasma_energy_of_free_electrons_eV": 5.49, "lowest_plasmon_eV": 13.96, "interband_onset_eV": null, "reflectance_percent": {"450 nm": 44, "550 nm": 45, "633 nm": 43, "650 nm": 43}, "permittivity_at_633_nm": {"ε1": 6.3, "ε2": 15}, "dip_in_reflectance": {"wavelength_nm": 660, "reflectance_percent": 43}, "interband_ε2": {"0.5 eV": 47, "0.75 eV": 27, "1 eV": 20, "1.25 eV": 17, "1.5 eV": 14, "2 eV": 15, "3 eV": 16, "5 eV": 14}, "colour_CIELAB": {"L*": 73, "a*": 0, "b*": 1, "C*": 1}, "sunlight_absorbed_by_an_opaque_piece_percent": 45, "daylight_through_a_10_nm_film_percent": 28, "absorption_of_a_small_sphere_in_water_um2_per_um3": {"400 to 700 nm": 12, "700 to 1350 nm": 7.8}, "mean_interband_ε2_from_800_to_2500_nm": 23}, "ground_state": {"method": "r²SCAN", "program": "dft", "energy_above_hull_meV_per_atom": 80, "magnetic_order": "ferromagnetic"}, "notes_on_the_results": {"notes": ["The mean ε₁ first rises through zero at 1.58 eV, but with an ε₂ of 15 that is too damped to count as a plasmon. The lowest zero that is sharp, or has little loss, is the plasmon at 13.96 eV.", "Up to 8 eV, the mean ε₂ of the transitions between bands has local peaks of 21 at 4.0 eV and 14 at 6.2 eV. It is already over 1 at 0.3 eV, the lowest energy that is looked at, so no onset is given. A clear window, in which it stays under 1 just above the plasmon, is looked for only where the plasmon lies under 5 eV.", "The absorption of a small sphere of it in water has no strong, clear peak between 0.5 and 5 eV, but rises to 36 μm² per μm³ by 5 eV. The sphere's plasmon needs ε₁ near −3.5 and a small ε₂."]}, "run_times": {"this_property": ["r²SCAN single point with independent-particle optics (4 atoms, 3,456 k-points, 80 bands, k·p interpolation between the k-points, spin-polarised): 96 s on 4 vCPUs (AMD EPYC)."]}}